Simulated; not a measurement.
{"formula": "Ba2Au2Bi", "space_group": "Immm", "property": "optical response and colour of a metal", "method": {"name": "r²SCAN+rVV10", "program": "dft", "known_error": "In our tests on 21 metals, its reflectance near 633 nm missed the measured one by 4 percentage points in the median, but by 19 to 28 in copper, TiN and AuAl₂, and in an earlier test by 38 in VN."}, "notes": ["The spectrum is that of independent particles, without local fields or spin–orbit coupling. The free electrons' damping isn't calculated, but taken as 0.1 eV. The transitions between bands are smeared by 0.1 eV, and their lifetimes, which would smooth peaks and dips, are left out.", "A reflectance is a flat surface's at normal incidence, and the colour is that of its mirror reflection in daylight. They and ε are means over polarisations. The film is free-standing and has that mean ε, and the sunlight is AM1.5G. The sphere is far smaller than the wavelength, and a value for a range is a mean over photon energy.", "r²SCAN+rVV10 puts the filled d bands of Au too high, so any transitions from them begin too low, in a true metal by some tenths of an eV.", "The lowest plasmon is taken as the first energy at which ε₁ rises through zero with an ε₂ under 2, or under 5 if that zero is sharp. The strongest peak of energy loss can lie far higher. Over 8 eV ε₁ often grazes zero, so the plasmon can be many eV wide, and another zero could have counted. Its energy hasn't been tested against measurement."], "structure": {"cell": {"a": 5.024, "b": 6.791, "c": 9.032}, "sites": [["Ba", "4i", 0, 0, 0.2924], ["Au", "4g", 0, 0.2946, 0], ["Bi", "2b", 0, 0.5, 0.5]], "relaxed_in": "r²SCAN+rVV10", "starting_structure": "a calculated one from the Alexandria database"}, "values": {"unscreened_plasma_energy_of_free_electrons_eV": 3.79, "least_unscreened_plasma_energy_over_polarisations_eV": 2.12, "polarisation_of_plasmon_and_onset": "along b", "lowest_plasmon_eV": 8.07, "interband_onset_eV": null, "reflectance_percent": {"450 nm": 52, "550 nm": 50, "633 nm": 47, "650 nm": 48}, "permittivity_at_633_nm": {"ε1": 3.8, "ε2": 14}, "interband_ε2": {"0.5 eV": 17, "0.75 eV": 12, "1 eV": 10, "1.25 eV": 15, "1.5 eV": 19, "2 eV": 15, "3 eV": 7.0, "5 eV": 7.1}, "colour_CIELAB": {"L*": 76, "a*": -2, "b*": -2, "C*": 3}, "sunlight_absorbed_by_an_opaque_piece_percent": 51, "daylight_through_a_10_nm_film_percent": 28, "width_of_hyperbolic_range_eV": 0.07, "absorption_of_a_small_sphere_in_water_um2_per_um3": {"400 to 700 nm": 20, "700 to 1350 nm": 5.9}, "mean_interband_ε2_from_800_to_2500_nm": 14}, "ground_state": {"method": "r²SCAN+rVV10", "program": "dft", "energy_above_hull_meV_per_atom": 63, "magnetic_order": "none"}, "notes_on_the_results": {"notes": ["The free electrons' plasma energy is 3.79 eV (3.9 along a, 4.8 along b and 2.1 along c). The plasmon is given for light polarised along b, where the crystal conducts best. That polarisation's ε₁ first rises through zero at 1.09 eV, but with an ε₂ of 12 that is too damped to count as a plasmon. The lowest zero that is sharp, or has little loss, is the plasmon at 8.07 eV.", "Up to 8 eV, the mean ε₂ of the transitions between bands has local peaks of 20 at 0.6 eV, 19 at 1.6 eV and 7.7 at 5.3 eV. For light polarised along b, the ε₂ of the transitions between bands is already over 1 at 0.3 eV, the lowest energy that is looked at, so no onset is given. A clear window, in which it stays under 1 just above the plasmon, is looked for only where the plasmon lies under 5 eV.", "At 633 nm, by axis, ε is −3.4 + 14i along a, 4.2 + 17i along b and 11 + 12i along c. Depending on the polarisation, it reflects 53% along a, 48% along b and 40% along c, a contrast of 14 points by the unrounded values.", "The absorption of a small sphere of it in water has no strong, clear peak between 0.5 and 5 eV, but rises to 60 μm² per μm³ by 5 eV. The sphere's plasmon needs ε₁ near −3.5 and a small ε₂.", "From 0.83 eV to 0.90 eV the crystal is hyperbolic: ε₁ is negative for one polarisation and positive for another, and in both larger in size than ε₂. The loss matters least at 0.85 eV, where ε is −4.6 + 19i along a, −16 + 12i along b and 6.7 + 5.2i along c. Its lower end is set by the positive ε₁, and just beyond it ε is 5.6 + 5.6i along c. Its upper end is set by the negative ε₁, and just beyond it ε is −11 + 11i along b."]}, "run_times": {"this_property": ["r²SCAN+rVV10 single point with independent-particle optics (5 atoms, 500 k-points, 250-point k-mesh for the optics, 90 bands, k·p interpolation between the k-points): 46 s on 4 vCPUs (AMD EPYC)."]}}